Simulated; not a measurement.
{"formula": "CoSn(SO4)2", "space_group": "P-1", "property": "Mössbauer parameters", "of": {"nucleus": "119Sn"}, "method": {"name": "r²SCAN", "program": "dft", "known_error": "In our tests its isomer shifts missed 27 measured ones by 0.12 mm/s on average, and its splittings were typically a quarter off, and too large for tin(II)."}, "notes": ["The parameters are for atoms at rest. Velocities are for the γ ray of 23.87 keV. They are calculated without the U, on the structure and in the magnetic order that r²SCAN+U gave. The splitting has the sign of eQVzz, for the excited level's tabulated quadrupole moment Q of −132 mb (Stone, IAEA, INDC(NDS)-0833, 2021).", "The hyperfine field rests on the calculated magnetic order, leaves out its orbital and dipolar parts, and isn't given as a value. At Sb in Pd₂MnSb it was 15% too large (Phys. Rev. C 13, OSTI 7362589).", "The isomer shift is against CaSnO₃ or SnO₂, from the density at the nucleus by a straight line that is fitted to the measured shifts of 27 sites. How well it ranks similar crystals hasn't been tested.", "Spin–orbit coupling is left out, which can move the gradients at and beside Sn. In our tests it moved some heavy elements' by next to nothing, and Bi's in Bi₂Se₃ by over half.", "The gradients are those of the magnetic state, whose order, uneven filling of the orbitals or slight distortion can give a site a gradient or an asymmetry that the structure's symmetry forbids.", "The remaining notes are on the crystal's structure and ground state.", "The crystal's structure is within 0.1 Å of space group C2/m.", "In our tests on oxides, the gap in r²SCAN with a U missed measured ones by 0.5 eV on average, and was about as often too wide as too narrow.", "r²SCAN+U can choose the wrong magnetic order, or give one to a crystal that really has none.", "With a U, an order of the d orbitals can distort a crystal far more than it really does."], "caution": "The crystal's structure or ground state is in some doubt; see the notes after the results.", "values": {"sites": {"Sn": {"isomer_shift_mm_per_s": 4.67, "quadrupole_splitting_mm_per_s": 0.62, "Vzz_1e21_V_per_m2": -7.51, "asymmetry": 0.08, "Vzz_axis": "at 37° to its shortest bond (to O)", "contact_hyperfine_field_T": null}}}, "structure": {"cell": {"a": 4.807, "b": 4.83, "c": 7.403, "alpha": 87.06, "beta": 86.69, "gamma": 65.9}, "sites": [["Co", "1a", 0, 0, 0], ["Sn", "1b", 0, 0, 0.5], ["S", "2i", 0.3674, 0.3687, 0.7787], ["O", "2i", 0.237, 0.7078, 0.7876], ["O", "2i", 0.2472, 0.2459, 0.9327], ["O", "2i", 0.2934, 0.7509, 0.2123], ["O", "2i", 0.2984, 0.2942, 0.6001]], "relaxed_in": "r²SCAN+U (U = 2.3 eV on Co)", "starting_structure": "a calculated one from the Alexandria database"}, "ground_state": {"method": "r²SCAN+U", "program": "dft", "energy_above_hull_meV_per_atom": 49, "magnetic_order": "antiferromagnetic"}, "notes_on_the_results": {"notes": ["At Sn the calculation gives a contact hyperfine field of zero.", "By Löwdin's projections, Sn's valence shell holds 1.96 s and 0.92 p electrons, of which the p orbital along the axis of Vzz holds 0.36 electrons, and the two across it 0.28 each on average. These counts move charge from anions to cations, so they compare only between sites with like neighbours, and to about 0.03 electron. In our tests an imbalance of under 0.2 electron followed the gradient poorly. In a few test crystals an s electron was worth about +3.6 mm/s of shift, and a p electron −0.4.", "The remaining notes are on the crystal's structure and ground state.", "The crystal's relaxation began in space group C2/m with 12 atoms in the primitive cell, and didn't keep that symmetry.", "The electrons with a U may settle in several states, and this is the lowest that a search found in this cell."]}, "run_times": {"this_property": ["r²SCAN single point, 3 runs (24 atoms, spin-polarised): from 23 s (45 k-points) to 71 s (128 k-points) on 16 vCPUs (AMD EPYC), summing to 2.6 min.", "r²SCAN single point with electric field gradients (24 atoms, 128 k-points, spin-polarised): 73 s on 16 vCPUs (AMD EPYC).", "Together these used 61 vCPU-minutes."]}}